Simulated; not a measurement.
{"material": "amorphous SiO₂/largely crystalline HfO₂ with an oxide layer of 75% Mg and 25% Y", "family": "dipole layers between amorphous silica and largely crystalline hafnia", "design": {"dopant": "Mg", "codopant": "Y", "share": 25}, "added_cations_1e14_per_cm2": {"Mg": 5.44, "Y": 1.81}, "method": "Learned potentials made this structure. NEP89 quenched the two films, and PET-MAD relaxed them, and then, with every mass set to 25 u, melted the middle of the stack at 5000 K, held it at 3200 K for 4.5 ps, cooled it to 1400 K in 9 ps and then to 100 K, and relaxed it. r²SCAN at 500 eV (PAW, Γ point, dipole correction) then relaxed it for up to 12 steps, towards 0.12 eV/Å. Atoms tagged 0 stayed where the potentials put them, and those tagged 2 moved as one body. The undoped stacks' and crystalline oxides' values were calculated beforehand in the DFT code, with the same PAW files. A threshold shift is the vacuum step of a blank, which is the same stack with a layer of HfO₂, less this stack's.", "check_against_measurements": "This method missed its check: for six elements, differences between mean shifts were 0.32 V off, where 0.25 was allowed and predicting no change gives 0.44. That supports a large change's direction, and not its size. The other quantities are unchecked. Measured with Y alone, in other stacks: −0.14 V for 0.1 nm of its oxide, and −0.22 V for 0.7 nm (Zheng et al., IEEE Transactions on Electron Devices, 2022).", "limits": "There is no silicon channel, gate metal or fixed charge, and the layer was put at the interface by hand. The potentials have no explicit long-range electrostatics. PET-MAD's energies favour large dipoles more than r²SCAN's do, so it probably exaggerates differences between layers. The slab's free faces can set its gap. The melt's height is fixed by an assumed volume for each oxide, which the added thickness mostly repeats.", "note": "This is one small glass. Its step scatters from glass to glass by 0.6 to 1.2 V, depending on the layer, so only the mean of many is a prediction. A state's shares are as the DFT code divides it among the atoms, and another division would give other shares.", "zero_of_the_shifts": "The blank only adds HfO₂ to HfO₂, which should shift nothing, yet its vacuum step lies 0.26 ± 0.05 V from that of the stack with no layer, for an unknown cause. So the zero of these shifts is unsure by about that much, and those from the blank were mostly more negative than the measured ones.", "threshold_shift_of_all_cells_V": {"mean": -0.3, "standard_error": 0.068, "cells": 128, "mean_from_the_stack_with_no_layer": -0.035}, "r2SCAN": {"vacuum_step_hafnia_less_silica_eV": -0.487, "slab_gap_eV": 3.699, "highest_filled_state_shares": {"O": 0.93, "Si": 0.0, "Hf": 0.04, "Mg": 0.02, "Y": 0.01}, "lowest_empty_state_shares": {"O": 0.42, "Si": 0.0, "Hf": 0.58, "Mg": 0.0, "Y": 0.0}, "threshold_shift_V": -0.489, "largest_force_left_eV_per_angstrom": 0.082, "dopants": {"Mg": {"effective_coordination_number": 4.04, "oxygen_bond_angstrom": 1.998, "share_of_its_oxygens_on_Si": 0.5, "share_of_its_oxygens_on_Hf": 0.55}, "Y": {"effective_coordination_number": 5.57, "oxygen_bond_angstrom": 2.267, "share_of_its_oxygens_on_Si": 0.45, "share_of_its_oxygens_on_Hf": 0.64}}, "Si_O_Si_bridges": 44, "oxygens_on_one_Si": 9, "O_O_bonds": 0}, "structure_from_the_learned_potentials": {"cell_angstrom": [10.5, 10.5, 28.0], "elements": "O O O O O O Si O Si Si Si O O O O O Si Si Si O O O O O O Si Si Si O O O Si O O O O Si O O O O Si O O O O Si Si O O Si Si O O Si O O O O O Si Si Si Si O O O Si O O O Si O O Hf O O Hf O Hf O O O Hf O Hf O O O O Hf O Hf Hf Hf Hf O O O O O O Hf O O O Hf O Hf O O O O Hf O O Hf Hf O O O Hf O O Hf O Hf O O O Hf Hf O O O Hf Hf O O O O Hf O O Mg Mg Mg O O O Mg O O O O O Y Y Mg O Mg", "tags": "10111001101101000101001001100010000101111001000010001111001111100101010121112212222122111221211121121122211112112222121221122112211122122111222111111111111111111", "positions_angstrom": [[8.166, 2.607, 9.744], [5.072, 6.774, 6.313], [5.979, 5.978, 9.71], [9.03, 8.294, 14.287], [2.198, 8.153, 11.339], [7.881, 7.636, 5.976], [1.552, 8.604, 6.319], [5.605, 8.631, 10.48], [4.506, 5.298, 9.539], [4.148, 9.952, 6.151], [8.418, 2.731, 11.349], [3.616, 6.223, 10.551], [2.979, 3.093, 6.22], [4.176, 10.175, 12.72], [3.766, 5.393, 8.043], [9.77, 1.144, 8.408], [4.413, 2.364, 6.452], [7.113, 9.473, 10.795], [8.202, 1.289, 8.812], [4.755, 3.86, 10.234], [1.189, 4.68, 7.802], [5.832, 3.13, 6.144], [1.793, 0.206, 11.834], [2.469, 7.542, 7.183], [9.342, 5.638, 5.255], [2.079, 6.61, 10.764], [3.53, 0.917, 11.865], [9.357, 4.074, 5.702], [6.7, 7.83, 8.168], [0.802, 9.751, 7.182], [1.262, 6.733, 9.405], [0.252, 5.694, 8.663], [4.373, 0.968, 5.604], [9.897, 6.681, 7.663], [2.63, 5.498, 5.72], [7.879, 8.025, 10.447], [3.447, 0.871, 8.605], [9.683, 3.752, 11.884], [0.628, 9.767, 9.717], [0.975, 7.538, 14.032], [1.3, 5.468, 11.636], [7.42, 2.819, 6.424], [1.883, 1.278, 8.422], [7.061, 3.453, 11.84], [0.444, 3.66, 5.614], [4.423, 2.023, 8.04], [1.805, 4.212, 6.346], [0.62, 0.262, 8.421], [10.289, 8.943, 12.062], [3.784, 10.035, 7.744], [9.432, 7.019, 6.123], [6.34, 7.835, 6.59], [5.075, 1.851, 11.883], [9.815, 5.181, 9.871], [6.541, 7.474, 9.695], [4.293, 6.957, 13.44], [8.34, 2.939, 5.016], [7.462, 1.465, 7.357], [1.205, 5.085, 18.57], [3.64, 0.686, 10.203], [5.433, 3.419, 11.691], [10.168, 5.252, 11.469], [4.462, 5.473, 14.0], [3.541, 6.37, 6.768], [8.438, 3.956, 7.1], [7.512, 0.044, 9.627], [2.795, 9.296, 5.446], [10.086, 7.755, 13.21], [5.598, 9.187, 6.026], [8.767, 2.846, 16.388], [0.24, 7.899, 5.579], [1.091, 9.412, 11.208], [7.636, 3.093, 20.966], [1.169, 7.446, 16.696], [9.819, 4.522, 17.446], [6.401, 8.352, 18.456], [7.636, 10.094, 20.967], [3.798, 1.339, 21.463], [3.225, 3.431, 16.915], [1.132, 6.588, 22.558], [7.68, 1.341, 22.923], [10.164, 6.59, 21.164], [10.163, 3.09, 21.166], [3.076, 2.606, 14.952], [2.427, 4.839, 22.934], [1.132, 3.088, 22.559], [10.394, 10.231, 16.754], [3.65, 6.526, 17.387], [6.186, 5.348, 18.563], [7.679, 4.84, 22.922], [6.387, 3.087, 22.553], [1.205, 8.751, 19.008], [9.05, 4.839, 21.451], [2.244, 3.036, 18.703], [2.006, 6.935, 18.507], [7.174, 10.225, 18.897], [10.486, 1.338, 22.979], [0.92, 2.973, 14.579], [5.413, 5.322, 15.331], [5.24, 1.338, 22.984], [5.932, 3.114, 17.378], [0.586, 2.905, 17.498], [1.133, 10.087, 22.559], [10.486, 4.84, 22.98], [2.386, 6.592, 20.977], [3.624, 1.5, 19.324], [4.725, 4.843, 17.152], [7.12, 0.297, 17.025], [6.02, 3.228, 19.339], [10.162, 10.088, 21.168], [10.414, 5.316, 15.775], [10.422, 0.498, 14.216], [4.91, 10.088, 21.171], [6.386, 6.587, 22.552], [2.427, 1.342, 22.936], [5.239, 8.337, 22.984], [2.832, 10.177, 18.858], [9.05, 1.339, 21.451], [2.099, 1.082, 15.803], [2.385, 3.093, 20.976], [7.637, 6.592, 20.966], [7.646, 6.693, 18.811], [8.868, 4.944, 19.309], [2.427, 8.341, 22.933], [3.799, 8.338, 21.462], [8.862, 8.581, 19.275], [0.03, 1.72, 15.887], [5.24, 4.838, 22.984], [7.679, 8.34, 22.921], [4.0, 4.262, 19.245], [10.271, 10.116, 18.723], [6.918, 1.906, 15.977], [10.485, 8.337, 22.981], [4.911, 3.088, 21.171], [3.668, 8.331, 19.386], [6.387, 10.087, 22.553], [9.05, 8.338, 21.451], [6.162, 1.311, 19.456], [1.253, 0.966, 18.898], [7.076, 9.938, 12.299], [4.911, 6.587, 21.17], [3.798, 4.838, 21.463], [2.385, 10.094, 20.977], [3.336, 9.486, 17.041], [4.278, 8.331, 12.126], [1.59, 5.956, 15.148], [8.692, 10.339, 13.455], [9.037, 1.376, 11.922], [9.556, 6.421, 12.38], [4.99, 1.927, 14.948], [4.669, 8.168, 17.678], [8.882, 0.942, 19.291], [2.838, 2.094, 12.844], [4.927, 4.442, 12.808], [8.6, 6.385, 17.173], [7.482, 1.086, 14.318], [0.581, 1.942, 12.756], [1.641, 9.403, 15.592], [9.74, 7.198, 15.891], [3.046, 4.798, 14.544], [5.818, 0.715, 13.382]]}, "structure_after_r2SCAN": {"cell_angstrom": [10.5, 10.5, 28.0], "elements": "O O O O O O Si O Si Si Si O O O O O Si Si Si O O O O O O Si Si Si O O O Si O O O O Si O O O O Si O O O O Si Si O O Si Si O O Si O O O O O Si Si Si Si O O O Si O O O Si O O Hf O O Hf O Hf O O O Hf O Hf O O O O Hf O Hf Hf Hf Hf O O O O O O Hf O O O Hf O Hf O O O O Hf O O Hf Hf O O O Hf O O Hf O Hf O O O Hf Hf O O O Hf Hf O O O O Hf O O Mg Mg Mg O O O Mg O O O O O Y Y Mg O Mg", "tags": "10111001101101000101001001100010000101111001000010001111001111100101010121112212222122111221211121121122211112112222121221122112211122122111222111111111111111111", "positions_angstrom": [[8.126, 2.628, 9.708], [5.072, 6.774, 6.313], [5.948, 6.0, 9.722], [8.968, 8.375, 14.19], [2.186, 8.168, 11.3], [7.881, 7.636, 5.976], [1.552, 8.604, 6.319], [5.564, 8.667, 10.443], [4.483, 5.304, 9.545], [4.148, 9.952, 6.151], [8.333, 2.766, 11.323], [3.574, 6.202, 10.543], [2.979, 3.093, 6.22], [4.104, 10.219, 12.72], [3.766, 5.393, 8.043], [9.77, 1.144, 8.408], [4.413, 2.364, 6.452], [7.069, 9.498, 10.8], [8.202, 1.289, 8.812], [4.713, 3.856, 10.207], [1.189, 4.68, 7.802], [5.832, 3.13, 6.144], [1.748, 0.207, 11.802], [2.469, 7.542, 7.183], [9.342, 5.638, 5.255], [2.05, 6.612, 10.771], [3.463, 0.951, 11.856], [9.357, 4.074, 5.702], [6.7, 7.83, 8.168], [0.802, 9.751, 7.182], [1.257, 6.733, 9.394], [0.252, 5.694, 8.663], [4.373, 0.968, 5.604], [9.897, 6.681, 7.663], [2.63, 5.498, 5.72], [7.837, 8.044, 10.463], [3.447, 0.871, 8.605], [9.599, 3.774, 11.846], [0.623, 9.751, 9.682], [0.926, 7.592, 13.915], [1.239, 5.482, 11.627], [7.42, 2.819, 6.424], [1.883, 1.278, 8.422], [6.981, 3.496, 11.804], [0.444, 3.66, 5.614], [4.423, 2.023, 8.04], [1.805, 4.212, 6.346], [0.62, 0.262, 8.421], [10.237, 8.935, 11.96], [3.784, 10.035, 7.744], [9.432, 7.019, 6.123], [6.34, 7.835, 6.59], [5.001, 1.876, 11.874], [9.794, 5.188, 9.848], [6.507, 7.493, 9.698], [4.188, 6.981, 13.325], [8.34, 2.939, 5.016], [7.462, 1.465, 7.357], [0.825, 5.241, 18.492], [3.621, 0.679, 10.195], [5.352, 3.44, 11.685], [10.109, 5.269, 11.456], [4.314, 5.523, 13.941], [3.541, 6.37, 6.768], [8.438, 3.956, 7.1], [7.504, 0.048, 9.619], [2.795, 9.296, 5.446], [10.028, 7.79, 13.135], [5.598, 9.187, 6.026], [8.496, 3.012, 16.294], [0.24, 7.899, 5.579], [1.07, 9.404, 11.178], [7.216, 3.228, 20.86], [0.788, 7.619, 16.605], [9.486, 4.662, 17.373], [6.0, 8.496, 18.314], [7.215, 10.23, 20.861], [3.377, 1.475, 21.358], [2.927, 3.531, 16.823], [0.712, 6.724, 22.453], [7.26, 1.477, 22.818], [9.744, 6.726, 21.059], [9.743, 3.226, 21.061], [2.86, 2.685, 14.91], [2.007, 4.974, 22.829], [0.712, 3.224, 22.453], [10.016, 10.45, 16.656], [3.228, 6.628, 17.21], [5.764, 5.569, 18.444], [7.259, 4.976, 22.816], [5.967, 3.223, 22.448], [0.784, 8.898, 18.905], [8.629, 4.975, 21.345], [1.905, 3.155, 18.607], [1.617, 7.098, 18.402], [6.76, 10.359, 18.805], [10.066, 1.474, 22.874], [0.716, 3.07, 14.429], [5.245, 5.418, 15.28], [4.82, 1.473, 22.879], [5.66, 3.283, 17.296], [0.293, 3.055, 17.367], [0.713, 10.223, 22.454], [10.065, 4.976, 22.875], [1.966, 6.728, 20.872], [3.229, 1.613, 19.215], [4.391, 4.982, 17.044], [6.778, 0.463, 16.948], [5.662, 3.365, 19.257], [9.742, 10.224, 21.062], [10.156, 5.421, 15.699], [10.332, 0.527, 14.132], [4.49, 10.224, 21.066], [5.966, 6.723, 22.447], [2.007, 1.478, 22.83], [4.819, 8.473, 22.878], [2.417, 10.301, 18.751], [8.63, 1.475, 21.346], [1.832, 1.223, 15.77], [1.964, 3.229, 20.87], [7.217, 6.728, 20.86], [7.266, 6.848, 18.708], [8.425, 5.043, 19.201], [2.007, 8.477, 22.827], [3.379, 8.474, 21.356], [8.443, 8.729, 19.168], [-0.244, 1.902, 15.777], [4.819, 4.974, 22.878], [7.259, 8.476, 22.815], [3.64, 4.381, 19.129], [9.859, 10.28, 18.616], [6.653, 2.075, 15.908], [10.065, 8.473, 22.875], [4.49, 3.224, 21.066], [3.248, 8.435, 19.267], [5.966, 10.223, 22.448], [8.63, 8.474, 21.345], [5.744, 1.452, 19.364], [0.851, 1.103, 18.808], [6.987, 9.953, 12.294], [4.491, 6.723, 21.064], [3.377, 4.974, 21.357], [1.964, 10.23, 20.871], [2.945, 9.594, 16.947], [4.228, 8.401, 12.095], [1.396, 6.054, 15.154], [8.567, 10.405, 13.463], [8.919, 1.396, 11.884], [9.474, 6.438, 12.347], [4.787, 2.006, 14.872], [4.263, 8.264, 17.562], [8.469, 1.094, 19.196], [2.727, 2.144, 12.771], [4.818, 4.456, 12.79], [8.278, 6.502, 17.1], [7.372, 1.19, 14.313], [0.489, 1.943, 12.658], [1.25, 9.554, 15.485], [9.422, 7.259, 15.814], [2.88, 4.886, 14.49], [5.713, 0.744, 13.388]]}, "run_times": ["melt and quench of 2 cells with the learned potential PET-MAD, 64 runs (161 atoms): 2,203 to 5,291 s each on 4 vCPUs (AMD EPYC, Intel Xeon).", "r²SCAN relaxation, 128 runs (161 atoms): 107 to 1,640 s each on 16 vCPUs (AMD EPYC, Intel Xeon).", "HSE06 single point, 4 runs (161 atoms): 355 to 599 s each on 16 vCPUs (AMD EPYC)."]}